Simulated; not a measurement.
{"formula": "SrSnF4", "space_group": "P4/mmm", "property": "orbital make-up of the electronic states", "method": {"name": "r²SCAN, with Löwdin's projections of the states", "program": "our DFT code", "known_error": "In our tests on 61 crystals, our DFT code and VASP agreed within 0.05 eV on a centre and 1 point on a share nine times in ten, but another choice of orbitals often changes a share by 10 to 60% of itself, and typically moves a centre by 0.1 eV, or by 0.3 for an early metal's d and 0.7 for a metal's p."}, "notes": ["Our DFT code projects the states on free atoms' orbitals, made orthogonal by Löwdin's method, and our own script averages over energy, so counts and shares are approximate.", "A shell's centre is the mean energy of the middle 80% of its filled states, over all its element's atoms, and its marks are the means around their 10% and 90% points. Its count includes its share of the bonds, so a formally empty shell has one too.", "What a shell has below the lowest energy that is counted, as in the 2s bands of N, O and F, is left out, so its count can be short.", "Energies are from the valence-band top, and states are counted down to −12 eV, or −17 for Sn 5s. A shell may have gaps between its marks, so its centre is a mean and needn't be a level. Weight in a distant band can pull a mark far out, and the centre too.", "The shares of the highest filled and the lowest empty state are means over any states that are degenerate with them. Those within 0.3 eV can differ, since a flatter band nearby can outweigh that state.", "The rest of the states lies in shells that aren't named, such as most elements' outer s, or in no orbital, as between the atoms. Most metals' empty p shells aren't projected on, so their neighbours' counts and shares take in part of that weight.", "The empty d shell of Sr is projected on for the shares, and not for the counts.", "The d shell of Sr is wide enough to take in part of the neighbours' states, so its weight in the filled states can be too high.", "These states are calculated without spin–orbit coupling, which would split Sn 5p.", "The remaining notes are on the crystal's structure and ground state.", "The gap of a halide in r²SCAN is typically 25 to 35% too narrow, by our tests."], "caution": "The crystal's structure or ground state is in some doubt; see the notes after the results.", "structure": {"cell": {"a": 4.107, "c": 5.799}, "sites": [["Sr", "1a", 0, 0, 0], ["Sn", "1d", 0.5, 0.5, 0.5], ["F", "4i", 0, 0.5, 0.2484]], "relaxed_in": "r²SCAN", "starting_structure": "a calculated one from the Alexandria database"}, "values": {"filled_shells": {"Sn 5s": {"electrons_per_atom": 1.9, "centre_eV": -3.44, "lower_mark_eV": -6.7, "upper_mark_eV": -0.3}, "Sn 5p": {"electrons_per_atom": 0.7, "centre_eV": -4.61, "lower_mark_eV": -5.0, "upper_mark_eV": -3.9}, "F 2p": {"electrons_per_atom": 5.7, "centre_eV": -3.81, "lower_mark_eV": -5.0, "upper_mark_eV": -2.9}}, "shares_within_0.3_eV_of_the_valence_band_top_percent": {"Sn 5s": 51, "F 2p": 46, "Sr 4d": 2, "the rest": 1}, "shares_within_0.3_eV_of_the_conduction_band_bottom_percent": {"Sn 5p": 66, "Sr 4d": 8, "F 2p": 2, "the rest": 24}, "shares_of_the_highest_filled_state_percent": {"Sn 5s": 54, "F 2p": 45, "the rest": 1}, "shares_of_the_lowest_empty_state_percent": {"Sn 5p": 65, "Sr 4d": 9, "F 2p": 1, "the rest": 25}}, "ground_state": {"method": "r²SCAN", "program": "our DFT code", "energy_above_hull_meV_per_atom": 80, "magnetic_order": "none"}, "notes_on_the_results": {"notes": ["The remaining notes are on the crystal's structure and ground state.", "Another structure of this formula, one built by analogy with a form of BaSnF₄, in space group P4/nmm, lies 53 meV per atom below the crystal."]}, "run_times": {"this_property": ["Our DFT code, r²SCAN single point with density of states, 2 runs (6 atoms, 180 k-points, 1,960-point k-mesh for the density of states): 15 s each on 4 vCPUs (AMD EPYC).", "Of these, the runs added for the analysis of the shells (methods run: r²SCAN) used 60 vCPU-seconds.", "Of these, the runs added for the analysis of the band edges (methods run: r²SCAN) used 60 vCPU-seconds.", "A calculation may also rest on runs that weren't added for it."]}}